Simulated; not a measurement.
{"formula": "C5H8LiNO4", "space_group": "P1", "property": "Pockels effect", "method": {"name": "r²SCAN perturbation theory for χ⁽²⁾, the Raman tensors and the Born charges, and r²SCAN+rVV10 finite displacements for the vibrations at Γ, in a clamped cell at 0 K and at low optical frequency", "program": "The DFT code, with our own scripts for combining those by Veithen, Gonze and Ghosez's formula", "known_error": "In our tests on ten bulk crystals with gaps over 1.5 eV in r²SCAN, a main entry was typically 16% from the measured one and 0.6 to 1.3 times it, but three or four times off against films of AlN and GaN, and other entries were rougher."}, "notes": ["r is in Voigt's notation, with x along a and y in the plane of a and b. Symmetry gives the entries that aren't listed, and all change sign in the inverted crystal.", "Each largest value is over all polarisations of the light and directions of the field. The field's sense, which isn't given, is the one that makes r positive, and its parts' signs follow that.", "A field E changes the refractive index n by −n³rE/2.", "The groups that contain hydrogen are held in one orientation here. In a real crystal such groups often turn or are disordered, which can average their share of the effect away.", "The electrons' and the ions' parts are given for the six largest entries only.", "The remaining notes are on the crystal's structure and ground state.", "The gap in r²SCAN+rVV10 is typically 20 to 30% too narrow, by our tests."], "values": {"largest_r_pm_per_V": 2.37, "largest_n3r_pm_per_V": 9.79, "largest_n3r_over_the_permittivity_along_the_field_pm_per_V": 2.19, "of_the_largest_r": {"light_polarised": "at θ = 80° from z and φ = 72° from x", "field": "at θ = 68° from z and φ = 77° from x", "electrons_part_pm_per_V": 0.77, "ions_part_pm_per_V": 1.6, "clamped_permittivity_along_the_field": 4.53, "vibrations_that_give_most": [{"frequency_cm-1": 129, "part_pm_per_V": 0.44, "kinetic_energy": "66% on O and 19% on C"}, {"frequency_cm-1": 316, "part_pm_per_V": 0.25, "kinetic_energy": "45% on O, 24% on C, 18% on N and 12% on H"}]}, "of_the_largest_n3r_over_the_permittivity": {"light_polarised": "at θ = 82° from z and φ = 74° from x", "field": "at θ = 77° from z and φ = 83° from x", "refractive_index": 1.605, "r_pm_per_V": 2.34, "electrons_part_pm_per_V": 0.79, "ions_part_pm_per_V": 1.55, "clamped_permittivity_along_the_field": 4.41, "vibrations_that_give_most": [{"frequency_cm-1": 129, "part_pm_per_V": 0.4, "kinetic_energy": "66% on O and 19% on C"}, {"frequency_cm-1": 316, "part_pm_per_V": 0.25, "kinetic_energy": "45% on O, 24% on C, 18% on N and 12% on H"}]}, "r_pm_per_V": {"r22": 2.07, "r32": -1.16, "r31": -1.14, "r63": 0.98, "r11": 0.81, "r21": 0.67, "r52": 0.56, "r61": -0.5, "r41": 0.48, "r62": 0.47, "r43": 0.44, "r53": 0.38, "r12": -0.38, "r13": 0.37, "r42": 0.25, "r33": -0.15, "r23": 0.11, "r51": -0.08}, "electrons_parts_pm_per_V": {"r22": 0.68, "r32": 0.01, "r31": -0.06, "r63": 0.24, "r11": 0.07, "r21": 0.28}, "ions_parts_pm_per_V": {"r22": 1.39, "r32": -1.17, "r31": -1.08, "r63": 0.74, "r11": 0.74, "r21": 0.39}, "refractive_indices_for_light_polarised": {"at θ = 10° from z and φ = 21° from x": 1.537, "at θ = 85° from z and φ = −99° from x": 1.61, "at θ = 82° from z and φ = 170° from x": 1.631}}, "structure": {"cell": {"a": 5.277, "b": 7.796, "c": 7.805, "alpha": 90.2, "beta": 106.76, "gamma": 95.83}, "sites": [["Li", "1a", 0.0015, 0.0018, -0.0043], ["Li", "1a", 0.2017, 0.5228, 0.4425], ["C", "1a", 0.1138, 0.8773, 0.3643], ["C", "1a", 0.181, 0.3556, 0.0857], ["C", "1a", 0.3327, 0.6692, 0.9114], ["C", "1a", 0.4161, 0.8572, 0.8875], ["C", "1a", 0.4639, 0.394, 0.0715], ["C", "1a", 0.5355, 0.587, 0.0595], ["C", "1a", 0.6825, 0.187, 0.5189], ["C", "1a", 0.7002, 0.3813, 0.5472], ["C", "1a", 0.8687, 0.9321, 0.4096], ["C", "1a", 0.9149, 0.1232, 0.4674], ["O", "1a", 0.0219, 0.2504, 0.971], ["O", "1a", 0.1254, 0.4325, 0.2078], ["O", "1a", 0.1667, 0.9427, 0.2313], ["O", "1a", 0.2351, 0.9592, 0.8536], ["O", "1a", 0.2493, 0.7747, 0.4682], ["O", "1a", 0.515, 0.44, 0.5948], ["O", "1a", 0.6535, 0.9041, 0.8979], ["O", "1a", 0.8899, 0.4762, 0.5181], ["N", "1a", 0.5006, 0.2954, 0.9189], ["N", "1a", 0.8088, 0.8225, 0.5521], ["H", "1a", 0.097, 0.1458, 0.5792], ["H", "1a", 0.1384, 0.6584, 0.9365], ["H", "1a", 0.3057, 0.6045, 0.7816], ["H", "1a", 0.3886, 0.1749, 0.8965], ["H", "1a", 0.4538, 0.3588, 0.7994], ["H", "1a", 0.495, 0.1498, 0.4143], ["H", "1a", 0.545, 0.646, 0.1887], ["H", "1a", 0.6015, 0.3501, 0.1925], ["H", "1a", 0.657, 0.1276, 0.6408], ["H", "1a", 0.6105, 0.8208, 0.5472], ["H", "1a", 0.7019, 0.2755, 0.9452], ["H", "1a", 0.734, 0.6094, 0.0418], ["H", "1a", 0.6957, 0.9113, 0.2912], ["H", "1a", 0.8421, 0.694, 0.5361], ["H", "1a", 0.9329, 0.8665, 0.676], ["H", "1a", 0.9511, 0.1958, 0.3558]], "relaxed_in": "r²SCAN+rVV10", "starting_structure": "a measured one from the Crystallography Open Database"}, "ground_state": {"method": "r²SCAN+rVV10", "program": "dft", "energy_above_hull_meV_per_atom": 85, "magnetic_order": "none"}, "notes_on_the_results": {"notes": ["The electrons' response keeps r²SCAN's own gap, which is about 5.5 eV on its k-mesh, though a mesh can miss the band edges. The cell is clamped, as above its acoustic resonances, so the part that a piezoelectric strain adds is left out.", "An assumed error of 0.06 eV/Å² in the force constants could change the largest r by about 0.26 pm/V.", "The product n³r is largest for about the same light and field as r."]}, "run_times": {"this_property": ["r²SCAN DFPT Raman tensors and χ⁽²⁾ with their ground state (38 atoms, 12 k-points, 36-point k-mesh for the density and further k-points of its own for the field's response): 2.6 min on 16 vCPUs (Intel Xeon).", "r²SCAN+rVV10 finite-difference Γ-point phonons with their ground state (38 atoms, 32 k-points): 17 min on 16 vCPUs (Intel Xeon).", "r²SCAN DFPT permittivity and Born charges with their ground state (38 atoms, 32 k-points, further k-points of its own for the field's response): 27 s on 16 vCPUs (Intel Xeon).", "Together these used 5.3 vCPU-hours."]}}